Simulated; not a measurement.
{"formula": "Ta3PdN", "space_group": "Cmcm", "property": "relaxed structure and formation energy", "method": {"name": "r²SCAN", "program": "dft", "known_error": "On compounds other than oxides and halides in our tests, it missed measured formation enthalpies by 0.06 eV per atom and volumes by 1.6% on average. Its competing phases and elements may have used any of our builds. Put on one zero, their energies agreed within 0.13 meV per atom in nine of ten, but about one magnetic run in fifty ended in another state."}, "notes": ["A learned potential took the relaxation's first steps, and DFT finished it. No distortion of lower symmetry was looked for, except any that an order of spins or orbitals brings, so the crystal may be unstable against one.", "The values with spin–orbit coupling rest on a further run, with no atom moved. All the others leave it out.", "The hull is built from a list of measured and predicted phases of these elements, in the same method. Most of those were relaxed by a learned potential and then loosely by DFT, which in a few left the potential's cell as it was.", "In our tests the cohesive energies of 22 transition metals missed by 0.4 eV per atom on average, and a compound carries its elements' errors in proportion.", "The states at the Fermi level are averaged over about 0.1 eV.", "A label such as Ta1 counts that element's sites, in the structure's order.", "The formation energy is relative to bcc Ta, fcc Pd (ferromagnetic in r²SCAN, unlike the real metal; the moments lower that metal by about 10 meV per Pd atom) and N₂ molecules.", "Our list of phases has no other structure of this formula, so none was compared."], "values": {"formation_energy_eV_per_atom": -0.667, "energy_above_hull_meV_per_atom": 103, "cohesive_energy_eV_per_atom": 7.22, "band_gap_eV": 0.0, "states_at_fermi_level_per_eV_per_atom": 0.5, "unenhanced_sommerfeld_coefficient_mJ_per_K2_per_mol_of_atoms": 1.18, "density_g_per_cm3": 15.06, "volume_Å3_per_atom": 14.63, "magnetic_order": "none", "formation_energy_with_spin_orbit_eV_per_atom": -0.671, "band_gap_with_spin_orbit_eV": 0.0, "states_at_fermi_level_with_spin_orbit_per_eV_per_atom": 0.53, "dimensions_of_bonding": 3, "is_polar": false, "nearest_neighbours_Å": {"Ta–N": 2.13, "Ta–Pd": 2.73}, "neighbours": {"Ta1": "2 N at 2.20 Å (161° apart), 3 Pd (2 at 2.82 and 1 at 3.09 Å) and 10 Ta (4 at 3.00, 2 at 3.10 and 4 at 3.12 Å)", "Ta2": "2 N at 2.13 Å (93° apart), 3 Pd (2 at 2.73 and 1 at 2.81 Å) and 9 Ta at 2.93 to 3.12 Å", "Pd": "9 Ta at 2.73 to 3.09 Å and 2 Pd at 3.10 Å", "N": "6 Ta (4 at 2.13 and 2 at 2.20 Å) [NTa₆ octahedron, angles 87 to 93°]"}, "lowest_mixture_of_other_formulas": [{"formula": "Ta2N", "space_group": "P-31m", "share_of_atoms": 0.6, "formation_energy_eV_per_atom": -1.035, "structure_is_from": "the Materials Project"}, {"formula": "TaPd", "space_group": "P4/nmm", "share_of_atoms": 0.4, "formation_energy_eV_per_atom": -0.374, "structure_is_from": "the Materials Project"}], "energy_above_that_mixture_meV_per_atom": 103}, "structure": {"cell": {"a": 3.095, "b": 10.898, "c": 8.675}, "sites": [["Ta", "4c", 0, 0.0335, 0.25], ["Ta", "8f", 0, 0.369, 0.0378], ["Pd", "4c", 0, 0.7495, 0.25], ["N", "4a", 0, 0, 0]], "relaxed_in": "r²SCAN", "before_relaxation": {"source": "a calculated one from the Alexandria database", "space_group": "Cmcm", "cell": {"a": 3.117, "b": 10.966, "c": 8.732}, "sites": [["Ta", "4c", 0, 0.0327, 0.25], ["Ta", "8f", 0, 0.3694, 0.0373], ["Pd", "4c", 0, 0.7491, 0.25], ["N", "4a", 0, 0, 0]]}}, "notes_on_the_results": {"notes": ["No lower state came from starting with parallel or opposed spins."]}, "run_times": {"relaxation_and_ground_state": ["The learned potential PET-MAD, first guess at the structure, which DFT may not use (10 atoms): 14 s on 4 vCPUs (AMD EPYC).", "r²SCAN single point, 7 runs (10 atoms): from 8 s (288 k-points, light settings) to 34 s (288 k-points, spin-polarised, light settings) on 4 vCPUs (AMD EPYC), summing to 2.1 min.", "r²SCAN single point, 4 runs (20 atoms, 144 k-points, spin-polarised, light settings): 16 to 23 s each on 16 vCPUs (AMD EPYC), summing to 79 s.", "r²SCAN relaxation, 2 runs (10 atoms): 11 s (288 k-points, 5 steps) and 15 s (648 k-points, 4 steps) on 16 vCPUs (AMD EPYC).", "r²SCAN single point with band energies (10 atoms, 324 k-points, bands at 286 k-points): 12 s on 16 vCPUs (AMD EPYC).", "r²SCAN single point with density of states (10 atoms, 144 k-points, 1,152-point k-mesh for the density of states): 7 s on 16 vCPUs (AMD EPYC).", "r²SCAN+SOC single point with density of states (10 atoms, 144 k-points, 1,152-point k-mesh for the density of states): 28 s on 16 vCPUs (AMD EPYC).", "Together these used 50 vCPU-minutes."]}}